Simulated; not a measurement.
{"formula": "BaSi2O5", "space_group": "C2/c", "property": "Seebeck coefficient against doping and temperature", "of": {"carriers": "electrons"}, "method": {"name": "Boltzmann equation at a constant relaxation time, on HSE06's bands with spin–orbit coupling, as our own script fitted them to its levels and r²SCAN's", "program": "The DFT code and BoltzTraP2 26.3.1", "known_error": "In our only tests with gaps over 1 eV in r²SCAN, on three oxides and TiCoSb, whose gaps reach 2.2 eV, it fell short of all 14 measured coefficients, typically by a third. Our checks add no k-points between the lines that a note describes, so a value can occasionally be off by several times what they show, above all where many bands cross near an edge, as in a supercell."}, "notes": ["Each mass is that of one parabolic band with as many electrons and the same conductivity or Seebeck coefficient.", "The values without an axis are for grains of all orientations side by side. In so low a symmetry the axes are the conductivity's principal ones, which are found anew at each doping and temperature.", "While one sign of carrier conducts, the coefficient depends on how the relaxation time changes with energy, and not on its length. The second set of values has scattering in proportion to the density of states, which in doped crystals missed measurements by more, nearly always falling short, and sometimes had the wrong sign.", "The highest power factor is sought among the dopings of 10¹⁷ to 10²¹ per cm³ that give the coefficient the carriers' own sign, and leave the Fermi level within 0.5 eV of the gap.", "Doping only moves the Fermi level in the static crystal's bands, which is crude at 10²¹ per cm³. Phonon drag and polarons are left out, and whether the crystal can be so doped or so heated isn't calculated.", "The remaining notes are on the crystal's structure and ground state.", "The gap in r²SCAN is typically 20 to 30% too narrow, by our tests."], "structure": {"cell": {"a": 23.231, "b": 4.657, "c": 13.655, "beta": 97.53}, "sites": [["Ba", "4a", 0, 0, 0], ["Ba", "8f", 0.1638, 0.4523, 0.4362], ["Si", "8f", 0.0664, 0.1069, 0.7711], ["Si", "8f", 0.1022, 0.4116, 0.1504], ["Si", "8f", 0.237, 0.3758, 0.1795], ["O", "4e", 0, 0.77, 0.25], ["O", "8f", 0.0705, 0.4665, 0.5498], ["O", "8f", 0.0693, 0.1217, 0.1807], ["O", "8f", 0.0864, 0.0064, 0.3789], ["O", "8f", 0.1077, 0.3792, 0.7476], ["O", "8f", 0.1687, 0.322, 0.1355], ["O", "8f", 0.2297, 0.0072, 0.9061], ["O", "8f", 0.2369, 0.4354, 0.7806]], "relaxed_in": "r²SCAN", "starting_structure": "a measured one from the Crystallography Open Database"}, "values": {"net_doping_per_cm3": [1e+18, 1e+19, 1e+20, 1e+21], "seebeck_coefficient_microvolt_per_K": {"300 K": [-396, -206, null, null], "600 K": [-486, -291, -118, null], "900 K": [-538, -341, -157, null]}, "seebeck_coefficient_with_scattering_by_density_of_states_microvolt_per_K": {"300 K": [-352, -165, null, null], "600 K": [-439, -245, null, null], "900 K": [-490, -294, -116, null]}, "seebeck_coefficient_by_axis_microvolt_per_K": {"best conducting": {"300 K": [-396, -206, null, null], "600 K": [-486, -291, null, null], "900 K": [null, null, null, null]}, "second": {"300 K": [-396, -206, null, null], "600 K": [-487, -292, null, null], "900 K": [-541, -344, null, null]}, "third": {"300 K": [-396, -206, null, null], "600 K": [-486, -290, null, null], "900 K": [null, null, null, null]}}, "conductivity_over_relaxation_time_1e18_per_ohm_m_s": {"300 K": [0.059, 0.59, null, null], "600 K": [0.057, 0.57, null, null], "900 K": [null, null, null, null]}, "conductivity_over_relaxation_time_by_axis_1e18_per_ohm_m_s": {"best conducting": {"300 K": [0.061, 0.6, null, null], "600 K": [0.059, 0.58, null, null], "900 K": [null, null, null, null]}, "second": {"300 K": [0.06, 0.59, 5.7, null], "600 K": [0.058, 0.58, null, null], "900 K": [0.056, 0.56, null, null]}, "third": {"300 K": [0.057, 0.57, null, null], "600 K": [0.055, 0.55, null, null], "900 K": [null, null, null, null]}}, "fermi_level_above_the_conduction_band_bottom_eV": {"300 K": [-0.05, 0.02, 0.16, null], "600 K": [-0.16, -0.04, 0.14, null], "900 K": [-0.29, -0.11, 0.12, null]}, "conductivity_mass_in_electron_masses": {"300 K": [0.48, 0.48, null, null], "600 K": [0.49, 0.49, null, null], "900 K": [null, null, null, null]}, "seebeck_mass_in_electron_masses": {"300 K": [0.47, 0.47, null, null], "600 K": [0.47, 0.47, 0.48, null], "900 K": [0.47, 0.47, 0.47, null]}, "highest_power_factor_over_relaxation_time_1e10_W_per_m_K2_s": {"300 K": null, "600 K": null, "900 K": null}, "doping_at_that_power_factor_per_cm3": {"300 K": null, "600 K": null, "900 K": null}, "seebeck_coefficient_at_that_power_factor_microvolt_per_K": {"300 K": null, "600 K": null, "900 K": null}, "gap_of_these_bands_eV": 6.57}, "ground_state": {"method": "r²SCAN", "program": "dft", "energy_above_hull_meV_per_atom": 0, "magnetic_order": "none"}, "notes_on_the_results": {"notes": ["The bands are r²SCAN's, corrected by a fit to HSE06's own levels at 36 k-points. Near the edges the fit misses a point that is left out of it by about 2 meV, on average.", "The bands have a gap of 6.57 eV, against a gap of 5.47 eV in r²SCAN with spin–orbit coupling.", "The sums count the calculated bands' states within 1.2 eV of the band edges, with BoltzTraP2's limit on the Fermi function's argument (fd._FD_XMAX) set to 60. For the second set, our script finds the mean squared velocity at each energy in bins of 0.005 meV, on up to eight randomly shifted k-meshes.", "BoltzTraP2 interpolated the bands from 874 k-points that symmetry leaves distinct, and misses further points near the edges by about 1 meV. The crystal's lattice planes lie up to 13.5 Å apart, so each k-point near a band edge was put on a line of 16 across the zone, at right angles to those planes. As a check, the sums were repeated with lines of half as many, and with a Fourier series that is smoother from one line to the next, each time with other random shifts. That changes the given tables of Seebeck coefficients and conductivities by 5% or less, with a coefficient's size taken as at least 86 μV/K and at most 500. Any that it changes by over 5%, or doesn't give, is null, as is an axis's coefficient wherever its conductivity is. So is any mass or power factor that rests on one, or itself changes by over 10%, or whose best doping isn't settled.", "A Seebeck coefficient is also null where the Fermi level would lie over 0.5 eV beyond the gap, which wasn't calculated."]}, "run_times": {"this_property": ["r²SCAN+SOC single point with band energies, 5 runs (48 atoms, 15 k-points): from 25 s (bands at 6 k-points) to 1.7 min (bands at 46 k-points) on 16 vCPUs (AMD EPYC), summing to 6.1 min.", "Gaussian-process model of a hybrid's correction to the bands, 3 runs: 1 s each on 4 vCPUs (AMD EPYC), summing to 3 s.", "HSE06+SOC single point with band energies, 5 runs (48 atoms, 10 k-points, bands at 6 k-points, light settings): 11 to 13 min each on 8 vCPUs (AMD EPYC), summing to 60 min.", "r²SCAN+SOC single point with band energies, 14 runs (48 atoms, 15 k-points): from 3.5 min to 7.5 min (both of those: bands at 55 k-points) on 16 vCPUs (Intel Xeon), summing to 70 min.", "BoltzTraP2, band interpolation and Boltzmann transport, 3 runs (48 atoms, 30 bands): from 25 s (442 irreducible k-points) to 37 s (874 irreducible k-points) on 4 vCPUs (Intel Xeon), summing to 96 s.", "Together these used 28 vCPU-hours."]}}